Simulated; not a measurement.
{"formula": "YPtCuAl2", "space_group": "I4mm", "property": "plasma frequency and Fermi velocity", "method": {"name": "r²SCAN", "program": "The DFT code and BoltzTraP2 26.3.1", "known_error": "In our tests on 28 metals, its plasma frequencies missed the measured ones by 13% in the median and were mostly too high, most of all in the magnets Fe and FeSn, at 1.7 and 2.6 times the measured."}, "notes": ["BoltzTraP2 interpolated the bands from 525 irreducible k-points. The sums over the Fermi surface are at 300 K, without spin–orbit coupling. The plasma frequency is Drude's, unscreened. All electrons are taken to have one mean free path λ, which isn't calculated. Correlations that make electrons heavier are left out."], "structure": {"cell": {"a": 4.036, "c": 10.899}, "sites": [["Y", "2a", 0, 0, 0], ["Pt", "2a", 0, 0, 0.3786], ["Cu", "2a", 0, 0, 0.6093], ["Al", "4b", 0, 0.5, 0.2419]], "relaxed_in": "r²SCAN", "starting_structure": "a calculated one from the Open Quantum Materials Database"}, "values": {"plasma_frequency_eV": 5.64, "rms_fermi_velocity_1e5_m_per_s": 6.46, "resistivity_times_mean_free_path_1e-16_ohm_m2": 10.8, "lowest_plasma_frequency_eV": 4.61, "highest_plasma_frequency_eV": 6.09, "resistivity_times_mean_free_path_along_best_axis_1e-16_ohm_m2": 9.15, "resistivity_times_mean_free_path_along_worst_axis_1e-16_ohm_m2": 16.6}, "ground_state": {"method": "r²SCAN", "program": "dft", "energy_above_hull_meV_per_atom": 65, "magnetic_order": "none"}, "notes_on_the_results": {"notes": ["The plasma frequency is 6.09 eV in the ab plane and 4.61 along c, with a root mean square of 5.64. On their own k-mesh, these sums have 0.52 states per eV and atom at the Fermi level.", "The resistivity times λ is 9.15 × 10⁻¹⁶ Ω m² in the ab plane and 16.6 along c, with a harmonic mean of 10.8."]}, "run_times": {"this_property": ["r²SCAN single point with band energies, 4 runs (5 atoms, 512 k-points): from 12 s (bands at 89 k-points) to 29 s (bands at 320 k-points) on 4 vCPUs (AMD EPYC), summing to 83 s.", "r²SCAN single point with band energies (5 atoms, 512 k-points, bands at 525 k-points): 9 s on 16 vCPUs (AMD EPYC).", "BoltzTraP2, band interpolation and Boltzmann transport, 3 runs (5 atoms, 5 bands): from 9 s (89 irreducible k-points) to 10 s (210 irreducible k-points) on 4 vCPUs (AMD EPYC), summing to 28 s.", "Together these used 9.8 vCPU-minutes."]}}